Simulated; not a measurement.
{"property": "hyperfine couplings of a paramagnetic defect, as ESR and ENDOR would see them", "host": "quartz-type GeO₂", "formula": "GeO2", "defect": "Mg on a site of Ge", "symbol": "Mg_Ge", "charge": 1, "spin_S": "3/2", "method": "Every coupling is calculated by DFT, and not measured, in the plane-wave PAW program VASP 6.6.1 (a patched build), with the tensors as in Szász, Hornos, Marsman and Gali (Phys. Rev. B 88, 075202). Each is under its method's name: the screened hybrid HSE06; DD-PBE0, an unscreened hybrid with a share of 1/ε∞ = 0.339 of exact exchange (with ε∞ from r²SCAN in our DFT code); the meta-GGA r²SCAN; or the GGA PBEsol. With less exact exchange a trapped carrier tends to spread further. The cell has 126 sites, on r²SCAN's lattice from our DFT code, with the Γ point alone, a cutoff of 405 eV and the PAW files Ge_d_GW, Mg_pv and O. The starting structure and the spin came from an earlier search over sites, shapes and spins, in r²SCAN and HSE06 in our DFT code. That state was first relaxed more tightly in HSE06 in that program. HSE06 relaxed it at that spin, aiming at forces under 0.05 eV/Å. Each method was then made self-consistent at that one structure and spin, from HSE06's orbitals. The contact term includes VASP's perturbative term for the core's polarisation at O, which VASP finds with a GGA's potential in every method. It leaves out the frozen core's polarisation at Ge and Mg. No zero-field splitting is given, since this method can't give one for spins on heavier atoms or on separate anions. The calculation is scalar-relativistic, with no spin–orbit coupling, and so has no g shift and no orbital term. It has no vibrations either. Nuclear spins, moments and abundances are from EasySpin's table, after Stone (IAEA INDC(NDS)-0658 and 0650).", "lab_check": "For nuclei other than transition-metal guests' own, the method passed its check against 73 measured couplings of 45 centres: HSE06's median error in a coupling's size was 7%, with 65 within 30%. DD-PBE0's was 7%, r²SCAN's 10% and PBEsol's 19%. HSE06's median error in 16 measured quadrupole couplings' sizes was 8%, and 58 of 71 centres had the point group of their source's model. Signs weren't checked, and many of the measured values were read from abstracts or from others' tables. Another 8 measured centres have no finished calculation.", "known_error": "In tests in HSE06 on a few centres, the largest coupling of the atom with the most spin changed by up to 7% in a cell twice as large (5 centres, in SiC, AlN, Si₃N₄ and HfO₂), by up to 3% with a higher cutoff and finer grids (9 centres), and by under 1% when relaxed further (10). In the first two of those tests, weaker couplings changed by up to 11% and 6%. All of those were at the Γ point. For five more centres in smaller cells of InGaZnO₄, In₂O₃ and ZnO, three of them at a mean-value point, the higher cutoff and finer grids changed none by over 4%. In narrower gaps the spin reaches further, and the errors are larger: for Se⁺ in Si, in PBEsol, 512 sites on a mesh changed the nearest Si's coupling by about 20%, and a weaker one by over a factor of two. Each PAW file was tested on a few small radicals or free ions, against all-electron X2C in PySCF in the same functional, with the coupling's operator by our own code. Each isotope below has VASP's error in a for the worst test with s-like spin, and for the worst with pure p or d spin, whose a comes from polarisation alone, where there was such a test. Those errors are percentages of the all-electron HSE06 value, and a positive one lies on the side away from zero. With p or d spin, much of r²SCAN's and PBEsol's difference from HSE06 in a is this error in the core's treatment, so b and the atoms' spins compare the functionals more fairly. The field gradients weren't tested in that way. Quadrupole couplings of B, Zn, Ga, Ge and In may be somewhat off. Searching 61 defects again, with three times the random moves, found a lower state at 7 of their 183 stable charges (4%).", "definitions": "Couplings are for H = S·A·I, with the state's whole spin S, and include the sign of the isotope's magnetic moment. The isotropic part a is the contact term. The axial part b is half of the dipolar principal value of largest size, so an axial tensor has a + 2b along its axis and a − b across it. At g = 2, 28.0 MHz splits a line by 1 mT. Vzz is the electric field gradient's principal value of largest size, and η is |Vxx − Vyy|/|Vzz|. In the methods other than HSE06, b and Vzz are from the principal values whose axes lie nearest to HSE06's. An atom's spin is the net spin, in electrons, of all the space that is nearer to it than to any other atom, so a vacancy's is shared among its neighbours. The parts by angular momentum are those within its PAW sphere, which misses much of a diffuse orbital and can take in some of a neighbour's. Places are in Å from the defect's middle. They and the axes are in the Cartesian frame of the primitive cell below. A small v is a vacancy.", "notes": ["The search met a lower state, at this charge or another, in which the host had rearranged further or another defect had formed. That state wasn't taken as a start.", "Another state, with Sz = 1/2, was relaxed too, and in HSE06 lies 0.02 eV above this one. That one has opposed spins, and so is a mixture of spin states, whose own energies usually lie further apart.", "Its two spin states are too close to tell which is the ground state.", "The energy changes little in HSE06 as the spin is shared otherwise among its atoms, so a real centre may share it otherwise, or show an average."], "structure_in_HSE06": {"in_words": "One Mg lies on a 4-fold site of Ge, with 4 O at 1.84 to 1.98 Å.", "atoms_as_element_x_y_z_spin": ["Mg 0.00 0.00 0.00 -0.01", "O -0.30 -1.20 1.36 0.12", "O 1.77 0.30 -0.82 0.92", "O -0.65 1.74 0.67 0.92", "O -1.00 -0.78 -1.52 0.86"]}, "spin_on_all_atoms_by_element": {"HSE06": {"Ge": -0.04, "Mg": -0.01, "O": 3.05}, "DD-PBE0": {"Ge": -0.04, "Mg": -0.01, "O": 3.04}, "r²SCAN": {"Ge": -0.05, "Mg": -0.01, "O": 3.06}, "PBEsol": {"Ge": -0.04, "Mg": -0.01, "O": 3.05}}, "isotopes": {"²⁵Mg": {"I": "5/2", "γ/2π_MHz/T": -2.608, "Q_barn": 0.199, "natural_abundance_percent": 10.0, "tests_on_radicals": {"with s-like spin": {"all_electron_a_in_HSE06_MHz": -177, "VASP's_error_percent": {"HSE06": 0, "r²SCAN": -6, "PBEsol": 0}}, "VASP's_error_in_b_in_HSE06_percent": 1}}, "¹⁷O": {"I": "5/2", "γ/2π_MHz/T": -5.774, "Q_barn": -0.0256, "natural_abundance_percent": 0.038, "tests_on_radicals": {"with s-like spin": {"all_electron_a_in_HSE06_MHz": -275, "VASP's_error_percent": {"HSE06": 3, "r²SCAN": 15, "PBEsol": 6}}, "with pure p spin": {"all_electron_a_in_HSE06_MHz": -58.8, "VASP's_error_percent": {"HSE06": 5, "r²SCAN": 69, "PBEsol": 19}}, "VASP's_error_in_b_in_HSE06_percent": 2}}, "⁷³Ge": {"I": "9/2", "γ/2π_MHz/T": -1.49, "Q_barn": -0.19, "natural_abundance_percent": 7.73, "tests_on_radicals": {"with s-like spin": {"all_electron_a_in_HSE06_MHz": -209, "VASP's_error_percent": {"HSE06": -3, "r²SCAN": -4, "PBEsol": 0}}, "with pure p spin": {"all_electron_a_in_HSE06_MHz": -60.2, "VASP's_error_percent": {"HSE06": -12, "r²SCAN": -18, "PBEsol": 1}}, "VASP's_error_in_b_in_HSE06_percent": -1}}}, "about_the_shells": "No symmetry was imposed on the runs. The approximate point group has those of the crystal's operations that keep the nearby atoms within 0.07 Å (0.2 Å in a flexible network, if its bonds match), and the main spins and their couplings within 15%, in HSE06 or on a mesh if one was run. Spins and tensors are averaged over it, since the supercell and its k-point often have less symmetry than the defect. Where they split like nuclei by more than that, the group found is too low. A shell is the nuclei of one element that lie about as far from the defect's middle and whose principal values match within about 5% of the largest, by symmetry or by chance. Its values are their mean, and its place, neighbours and axis are those of one of them. Only the defect's own atoms, those with the most spin and the most strongly coupled are given, and none that lies nearly as close to the defect's image in the next cell. The values are for one frozen structure, whose spin can be gathered on fewer atoms than ESR finds. A real centre that hops or tunnels between like distortions shows their average, and one on another of the host's sites may differ.", "approximate_point_group": "C1", "shells": [{"nucleus": "²⁵Mg", "count": 1, "role": "the defect's own", "place_Å": "0.00 0.00 0.00", "from_the_nearest_atom_with_the_most_spin_Å": 1.98, "neighbours": "4 O at 1.84 to 1.98 Å", "spin_on_each_atom": {"HSE06": -0.009, "DD-PBE0": -0.007, "r²SCAN": -0.014, "PBEsol": -0.009}, "spin_in_its_sphere_in_HSE06": {"s": -0.005, "p": -0.006}, "isotropic_a_MHz": {"HSE06": 4.0, "DD-PBE0": 3.86, "r²SCAN": 4.05, "PBEsol": 3.63}, "axial_b_MHz": {"HSE06": 0.11, "DD-PBE0": 0.12, "r²SCAN": 0.07, "PBEsol": 0.06}, "principal_values_in_HSE06_MHz": [4.22, 3.92, 3.86], "axis_of_b_in_HSE06": "0.00 0.75 -0.66", "quadrupole_coupling_eQVzz/h_MHz": {"HSE06": -11.7, "DD-PBE0": -12.4, "r²SCAN": -10.5, "PBEsol": -8.73}, "η_in_HSE06": 0.55}, {"nucleus": "¹⁷O", "count": 2, "role": "the one with the most spin in HSE06", "place_Å": "1.77 0.30 -0.82", "neighbours": "1 Ge at 1.82 Å and 1 Mg at 1.98 Å", "spin_on_each_atom": {"HSE06": 0.921, "DD-PBE0": 0.947, "r²SCAN": 0.854, "PBEsol": 0.716}, "spin_in_its_sphere_in_HSE06": {"s": 0.012, "p": 0.719}, "isotropic_a_MHz": {"HSE06": -14.7, "DD-PBE0": -17.1, "r²SCAN": -31.0, "PBEsol": -6.74}, "core's_part_of_a_in_HSE06_MHz": 37.8, "axial_b_MHz": {"HSE06": -44.7, "DD-PBE0": -45.7, "r²SCAN": -41.9, "PBEsol": -33.9}, "principal_values_in_HSE06_MHz": [-104, 30.4, 29.5], "axis_of_b_in_HSE06": "0.37 -0.60 0.70", "quadrupole_coupling_eQVzz/h_MHz": {"HSE06": -14.7, "DD-PBE0": -15.2, "r²SCAN": -13.4, "PBEsol": -9.99}, "η_in_HSE06": 0.61}, {"nucleus": "¹⁷O", "count": 1, "place_Å": "-1.01 -0.78 -1.52", "from_the_nearest_atom_with_the_most_spin_Å": 3.06, "neighbours": "1 Ge at 1.80 Å and 1 Mg at 1.98 Å", "spin_on_each_atom": {"HSE06": 0.864, "DD-PBE0": 0.926, "r²SCAN": 0.75, "PBEsol": 0.648}, "spin_in_its_sphere_in_HSE06": {"s": 0.012, "p": 0.682}, "isotropic_a_MHz": {"HSE06": -14.5, "DD-PBE0": -17.4, "r²SCAN": -27.5, "PBEsol": -6.41}, "core's_part_of_a_in_HSE06_MHz": 36.0, "axial_b_MHz": {"HSE06": -42.2, "DD-PBE0": -45.0, "r²SCAN": -36.7, "PBEsol": -28.5}, "principal_values_in_HSE06_MHz": [-99.0, 27.9, 27.4], "axis_of_b_in_HSE06": "-0.30 -0.59 0.75", "quadrupole_coupling_eQVzz/h_MHz": {"HSE06": -13.4, "DD-PBE0": -14.6, "r²SCAN": -11.0, "PBEsol": -7.58}, "η_in_HSE06": 0.72}, {"nucleus": "¹⁷O", "count": 1, "place_Å": "-0.30 -1.20 1.36", "from_the_nearest_atom_with_the_most_spin_Å": 3.05, "neighbours": "1 Ge at 1.70 Å and 1 Mg at 1.84 Å", "spin_on_each_atom": {"HSE06": 0.121, "DD-PBE0": 0.06, "r²SCAN": 0.232, "PBEsol": 0.315}, "spin_in_its_sphere_in_HSE06": {"s": 0.002, "p": 0.106}, "isotropic_a_MHz": {"HSE06": -3.55, "DD-PBE0": -2.7, "r²SCAN": -8.04, "PBEsol": -2.9}, "core's_part_of_a_in_HSE06_MHz": 5.74, "axial_b_MHz": {"HSE06": -5.53, "DD-PBE0": -2.62, "r²SCAN": -10.4, "PBEsol": -13.5}, "principal_values_in_HSE06_MHz": [-14.6, 2.81, 1.14], "axis_of_b_in_HSE06": "0.27 0.41 0.87", "quadrupole_coupling_eQVzz/h_MHz": {"HSE06": -5.37, "DD-PBE0": -5.95, "r²SCAN": -4.24, "PBEsol": -3.56}, "η_in_HSE06": 0.34}, {"nucleus": "¹⁷O", "count": 1, "place_Å": "2.37 0.53 -3.42", "from_the_nearest_atom_with_the_most_spin_Å": 2.68, "neighbours": "2 Ge at 1.73 to 1.75 Å", "spin_on_each_atom": {"HSE06": 0.045, "DD-PBE0": 0.034, "r²SCAN": 0.069, "PBEsol": 0.102}, "spin_in_its_sphere_in_HSE06": {"s": 0.001, "p": 0.042}, "isotropic_a_MHz": {"HSE06": -1.68, "DD-PBE0": -1.91, "r²SCAN": -2.53, "PBEsol": -0.76}, "core's_part_of_a_in_HSE06_MHz": 2.34, "axial_b_MHz": {"HSE06": -2.95, "DD-PBE0": -2.31, "r²SCAN": -4.21, "PBEsol": -5.58}, "principal_values_in_HSE06_MHz": [-7.57, 1.36, 1.17], "axis_of_b_in_HSE06": "-0.33 0.21 0.92", "quadrupole_coupling_eQVzz/h_MHz": {"HSE06": -7.18, "DD-PBE0": -7.32, "r²SCAN": -6.71, "PBEsol": -6.33}, "η_in_HSE06": 0.51}, {"nucleus": "¹⁷O", "count": 1, "place_Å": "-0.76 2.36 3.30", "from_the_nearest_atom_with_the_most_spin_Å": 2.7, "neighbours": "2 Ge at 1.72 to 1.75 Å", "spin_on_each_atom": {"HSE06": 0.04, "DD-PBE0": 0.03, "r²SCAN": 0.062, "PBEsol": 0.092}, "spin_in_its_sphere_in_HSE06": {"s": 0.001, "p": 0.038}, "isotropic_a_MHz": {"HSE06": -1.37, "DD-PBE0": -1.61, "r²SCAN": -2.09, "PBEsol": -0.48}, "core's_part_of_a_in_HSE06_MHz": 2.1, "axial_b_MHz": {"HSE06": -2.68, "DD-PBE0": -2.11, "r²SCAN": -3.84, "PBEsol": -5.13}, "principal_values_in_HSE06_MHz": [-6.72, 1.37, 1.24], "axis_of_b_in_HSE06": "-0.35 0.18 0.92", "quadrupole_coupling_eQVzz/h_MHz": {"HSE06": -7.22, "DD-PBE0": -7.35, "r²SCAN": -6.76, "PBEsol": -6.42}, "η_in_HSE06": 0.52}, {"nucleus": "⁷³Ge", "count": 1, "place_Å": "-2.72 -0.53 -2.03", "from_the_nearest_atom_with_the_most_spin_Å": 4.09, "neighbours": "4 O at 1.72 to 1.80 Å", "spin_on_each_atom": {"HSE06": -0.009, "DD-PBE0": -0.009, "r²SCAN": -0.01, "PBEsol": -0.007}, "spin_in_its_sphere_in_HSE06": {"s": -0.005, "p": -0.013, "d": 0.004}, "isotropic_a_MHz": {"HSE06": 5.49, "DD-PBE0": 5.62, "r²SCAN": 5.31, "PBEsol": 4.91}, "axial_b_MHz": {"HSE06": 0.12, "DD-PBE0": 0.14, "r²SCAN": 0.11, "PBEsol": 0.07}, "principal_values_in_HSE06_MHz": [5.72, 5.43, 5.31], "axis_of_b_in_HSE06": "0.99 -0.01 0.14", "quadrupole_coupling_eQVzz/h_MHz": {"HSE06": -32.7, "DD-PBE0": -36.4, "r²SCAN": -25.9, "PBEsol": -20.5}, "η_in_HSE06": 0.24}, {"nucleus": "⁷³Ge", "count": 2, "place_Å": "-1.86 2.02 2.01", "from_the_nearest_atom_with_the_most_spin_Å": 1.82, "neighbours": "4 O at 1.72 to 1.82 Å", "spin_on_each_atom": {"HSE06": -0.011, "DD-PBE0": -0.011, "r²SCAN": -0.014, "PBEsol": -0.011}, "spin_in_its_sphere_in_HSE06": {"s": -0.005, "p": -0.014, "d": 0.001}, "isotropic_a_MHz": {"HSE06": 4.94, "DD-PBE0": 4.91, "r²SCAN": 5.06, "PBEsol": 5.15}, "axial_b_MHz": {"HSE06": 0.13, "DD-PBE0": 0.15, "r²SCAN": 0.15, "PBEsol": 0.12}, "principal_values_in_HSE06_MHz": [5.21, 4.92, 4.7], "quadrupole_coupling_eQVzz/h_MHz": {"HSE06": -47.1, "DD-PBE0": -50.0, "r²SCAN": -40.7, "PBEsol": -32.9}, "η_in_HSE06": 0.29}], "agreement_between_methods": {"about": "Each is against HSE06. The overlap is 1 − Σ|s − s′|/Σ(|s| + |s′|) over all atoms, and is 1 where their spins are the same. The counts and the mean are over the shells above that have a principal value of 5 MHz or more in HSE06, and the mean is of the changes' sizes, in the principal value whose axis lies nearest to that of HSE06's largest.", "DD-PBE0": {"overlap_of_the_atoms'_spins": 0.96, "shells_with_the_same_sign_of_a": "7 of 7", "same_strongest_shell": true, "mean_change_in_the_largest_principal_value_percent": 13}, "r²SCAN": {"overlap_of_the_atoms'_spins": 0.92, "shells_with_the_same_sign_of_a": "7 of 7", "same_strongest_shell": true, "mean_change_in_the_largest_principal_value_percent": 29}, "PBEsol": {"overlap_of_the_atoms'_spins": 0.8, "shells_with_the_same_sign_of_a": "7 of 7", "same_strongest_shell": true, "mean_change_in_the_largest_principal_value_percent": 43}}, "host_crystal": {"space_group": "P3_121", "primitive_cell_Å": ["4.9873 0.0000 0.0000", "-2.4936 4.3191 0.0000", "0.0000 0.0000 5.6746"], "supercell_matrix": [[0, 1, -2], [2, -1, 0], [-3, -2, 0]], "nearest_image_Å": 12.4}, "run_times": ["a rough start in PBEsol or PBEsol+U, an HSE06 relaxation, and the couplings in HSE06 and then in the three other methods, in VASP (126 atoms): 6,861 s on 16 vCPUs (AMD EPYC).", "a rough start in PBEsol or PBEsol+U and an HSE06 relaxation of the other state, in VASP (126 atoms): 8,644 s on 16 vCPUs (AMD EPYC)."]}